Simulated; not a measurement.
{"formula": "GaS", "space_group": "P6_3/mmc", "property": "relaxed structure and ground state", "method": {"name": "r²SCAN", "program": "VASP 6.6.1", "in_general": "The crystal is relaxed with density functional theory in VASP, a plane-wave PAW code, using r²SCAN, a meta-GGA functional, with spin. DFT starts from a learned potential's guess (PET-MAD or PET-OMat) where that lies near the starting structure, and from the starting structure too where the guess goes far. A few collinear magnetic orders are tried wherever a moment survives, and the relaxation keeps the starting symmetry unless such an order lowers it. All this is at 0 K, for perfectly ordered crystals, without zero-point energy, spin–orbit coupling, a Hubbard U or long-range dispersion forces. VASP gives the energies, forces and stresses, and our own optimiser moves the atoms and the cell, with the stress corrected for the finite cutoff."}, "values": {"volume_Å3_per_atom": 22.65, "density_g_per_cm3": 3.73, "formation_energy_eV_per_atom": -0.775, "cohesive_energy_eV_per_atom": 3.66, "band_gap_eV": 2.15, "least_direct_gap_eV": 2.36, "magnetic_order": "none"}, "structure": {"cell": {"a": 3.595, "c": 16.193}, "sites": [["Ga", "4f", "1/3", "2/3", 0.1746], ["S", "4f", "1/3", "2/3", 0.6086]], "relaxed_in": "r²SCAN", "starting_structure": "a measured one from the Crystallography Open Database", "before_relaxation": {"space_group": "P6_3/mmc", "cell": {"a": 3.585, "c": 15.5}, "sites": [["Ga", "4f", "1/3", "2/3", 0.17], ["S", "4f", "1/3", "2/3", 0.6]]}}, "measured": ["Measured at an unlisted temperature: a = 3.585 Å and c = 15.500 Å (Wyckoff, Crystal Structures, volume 1, 1963; COD 9008966). The relaxed volume is 5.0% larger. In the measured cell, the relaxed fractional coordinates put every atom within 0.14 Å of its measured place."], "notes_on_the_results": {"notes": ["Relaxed GaS: space group P6_3/mmc, 8 atoms in the primitive cell, 22.65 Å³ per atom, 3.73 g/cm³", "Neighbours: Ga has 3 S at 2.33 Å and 1 Ga at 2.44 Å [GaS₃, with angles of 101°]. S has 3 Ga at 2.33 Å.", "The strongest bonds, judged by their lengths, form layers, and the shortest contact between those is S–S at 4.08 Å.", "Formation energy: −0.775 eV per atom, from α-Ga (space group Cmce) and orthorhombic S₈ (space group Fddd).", "Cohesive energy: 3.66 eV per atom, from free atoms. The elements' own are Ga 2.84, S 2.93. These all leave out spin–orbit coupling, which usually lowers a free atom's energy more than a bound one's, and so would probably lower the crystal's cohesive energy by up to about 0.05 eV per atom.", "Magnetism: no moments survive from a start with parallel spins.", "Band gap (r²SCAN): 2.15 eV, indirect, from Γ to M. The least direct gap is 2.36 eV, at Γ."]}, "run_times": {"this_calculation": ["VASP, r²SCAN single point (8 atoms, 50 k-points, spin-polarised, light settings): 2.9 min on 4 vCPUs (AMD EPYC).", "The learned potential PET-OMat, finite-difference Hessian to precondition DFT's relaxation, 2 runs (8 atoms): 9 to 11 s each on 4 vCPUs.", "VASP, r²SCAN relaxation (8 atoms, 50 k-points, 6 steps): 11 min on 4 vCPUs (AMD EPYC).", "VASP, r²SCAN relaxation (8 atoms, 162 k-points, 4 steps): 7.0 min on 16 vCPUs (AMD EPYC).", "VASP, r²SCAN single point with band energies (8 atoms, 98 k-points, bands at 61 k-points): 6.8 min on 4 vCPUs (AMD EPYC).", "Together these used 3.3 vCPU-hours."]}}